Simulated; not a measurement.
{"formula": "MgTiIrGa", "space_group": "F-43m", "property": "electronic permittivity and Born charges", "method": {"name": "HSE06 perturbation theory, with the ions held, on the structure from r²SCAN", "program": "dft", "known_error": "In our tests of HSE06 on 19 crystals without moments, the electronic permittivity was typically 2% from the measured one, and at worst 35% too low."}, "notes": ["The indices and the reflectance, at normal incidence, hold well below the gap and above the vibrations, and the polarisability is by Clausius and Mossotti's relation.", "The structure's stability wasn't tested in HSE06.", "The values leave out spin–orbit coupling.", "The remaining notes are on the crystal's structure and ground state.", "In an intermetallic compound, boride, carbide or silicide of a transition metal, the gap in r²SCAN can be too wide as well as too narrow."], "caution": "Some of these results are doubtful; see the notes after them.", "values": {"electronic_permittivity": 17.7, "refractive_index": 4.21, "principal_refractive_indices": [4.207, 4.207, 4.207], "birefringence": 0.0, "reflectance_below_the_gap": 0.379, "electronic_polarisability_Å3_per_formula_unit": 12.1, "electronic_permittivity_tensor": [[17.7, 0, 0], [0, 17.7, 0], [0, 0, 17.7]], "born_charges_e": [{"site": "Mg", "mean": 2.22}, {"site": "Ti", "mean": 2.61}, {"site": "Ir", "mean": -6.46}, {"site": "Ga", "mean": 1.63}]}, "structure": {"cell": {"a": 6.202}, "sites": [["Mg", "4a", 0, 0, 0], ["Ti", "4c", 0.25, 0.25, 0.25], ["Ir", "4b", 0.5, 0.5, 0.5], ["Ga", "4d", 0.75, 0.75, 0.75]], "relaxed_in": "r²SCAN", "starting_structure": "a calculated one from the Open Quantum Materials Database"}, "ground_state": {"method": "r²SCAN", "program": "dft", "energy_above_hull_meV_per_atom": 18, "magnetic_order": "none"}, "notes_on_the_results": {"notes": ["Where the gap without exact exchange is narrow or closed, as it is here, HSE06's electronic permittivity can be far off."]}, "run_times": {"this_property": ["HSE06 single point (4 atoms, 5×5×5 k-mesh): 7 s on 16 vCPUs (AMD EPYC).", "HSE06 DFPT permittivity and Born charges with their ground state (4 atoms, 5×5×5 k-mesh, further k-points of its own for the field's response): 28 s on 16 vCPUs (AMD EPYC).", "Together these used 9.3 vCPU-minutes."]}}